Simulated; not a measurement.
{"title": "Diffusion of Pd through TiC, by C vacancies", "series": ["Guests in TiC, on the C site", "Pd in conducting carbides, on a non-metal's site"], "method": "Plane-wave PAW DFT in our DFT code, in a neutral periodic cell of the ideal crystal, of fixed size, at 0 K, with no zero-point energy or spin–orbit coupling. The learned potential PET-OMat-S 1.0 proposed starting structures, and gives none of the values. r²SCAN relaxed them with quicker settings: a 2×2×2 k-mesh, a smearing of 0.2 eV, coarser grids, larger cores for a host's late metals, and plane waves that fade out around 390 eV. r²SCAN's energies are single points at those structures, on a 6×6×6 mesh (interpolated from a coarser one) with that cutoff at 390 eV and a search for lower electronic and magnetic states, and are extrapolated from a smearing of 0.1 eV to none. PBEsol, RPBE and optB86b-vdW gave single points on the coarse mesh, with spin only where r²SCAN has moments and with those structures stretched to each one's own lattice, and take r²SCAN's correction for the mesh.", "search": "The potential found 8 forms and tried 79 paths between them. r²SCAN then made 9 relaxations, screened the saddles that could matter by single points, and made 3 climbing-image elastic bands, from bent starts. No saddle's vibrations were calculated. The search allows one vacancy, within 5.6 Å of the guest, and at most one host atom on a wrong site, so it leaves out clusters of vacancies. This is diffusion through the perfect lattice, while in a real film grain boundaries are often much faster.", "definitions": "The migration barrier is the highest saddle of the lowest path found on which the guest can travel without end, over the defect's lowest form. The pair has to travel as a whole, so the vacancy must also get round the guest, or leave it and come back. A binding energy is positive where the two attract. The activation energies are the highest saddle over the lone guest on its site, with and without the cost of making the vacancy, and hold at low temperature while few guests are paired. But where a vacancy costs less than the binding energy, most guests on these sites are paired in equilibrium, so the one with equilibrium vacancies counts from the pair, and equals the migration barrier. Clusters aren't allowed for. A guest that prefers another sort of site has to pay that difference too. A removed host atom goes to a reservoir at either of two limits. Each is where the host meets that pure element (hexagonal close-packed Ti; diamond) or, if that comes first, where the other element's vacancies cost nothing. Each method has its own limits, which are named as in r²SCAN. These are outer bounds, which ignore antisites, the host's other compounds and any that the guest would form. A relaxation volume is by how much the defect would swell a free crystal, and directions are on the conventional cell's three axes.", "known_errors": "Against measurements, the main method's activation energies with equilibrium vacancies, taken at a pure element's chemical potential or midway between the two and not at these records' narrower limits, were 51% off on average (2.25 eV, and at worst 101% too high, for Mo in MoSi₂) for 10 cases in TiC, ZrC, NbC, NiAl, MoSi₂, TiSi₂, CoSi₂ and TiN, and 9 were too high. That misses our mark for the values. The other functionals erred alike. The cell's size and the search's limits explain a part. The rest, which wasn't tested, is probably that real samples are off stoichiometry, and diffuse by clusters of defects or along boundaries. So diffusion in a real film may be many decades faster. The barrier wasn't checked apart from the other terms. In tests, a final mesh 1.6 times as dense moved 9 barriers by 0.01 eV on average (0.4% of their size, and 0.03 eV at most), and 21 vacancies' formation energies by 0.03 eV on average (1.4% of their size, and 0.13 eV at most). Cells of twice the size moved 14 barriers by 0.09 eV on average (3.0% of their size, and 0.39 eV at most), and 12 vacancies' formation energies by 0.07 eV on average (2.3% of their size, and 0.29 eV at most). VASP in our DFT code's place moved 7 barriers by 0.01 eV on average (0.3% of their size, and 0.02 eV at most), and 4 vacancies' formation energies by 0.01 eV on average (0.3% of their size, and 0.02 eV at most). The search can miss a lower path or form. Of 53 routes that a test searched again, twice as hard and with other potentials, 4 ended with a saddle or a resting form over 0.1 eV lower, and 2 with one that much higher, by up to 23% of the barrier. Binding energies are less sure in proportion. The denser mesh moved 7 of them by 0.03 eV on average (9% of their size, and 0.06 eV at most), and the larger cells moved 10 by 0.04 eV (10%, and 0.14 eV at most).", "host": {"name": "TiC", "structure": "rock salt", "space_group": "Fm-3m (225)", "r²SCAN lattice constants, Å": [4.328, 4.328, 4.328], "r²SCAN bulk modulus, GPa": 263, "supercell": "128 sites, at least 12.24 Å from their images", "formation energy, eV per atom": {"r²SCAN": -1.04, "PBEsol": -0.93, "RPBE": -0.88, "optB86b-vdW": -0.97}, "r²SCAN mean Bader charges, e": {"Ti": 1.79, "C": -1.79}, "r²SCAN chemical potentials, in eV from the pure elements'": {"Ti-rich (where C vacancies cost nothing)": {"Ti": -1.29, "C": -0.8}, "C-rich": {"Ti": -2.09, "C": 0.0}}}, "values": {"migration barrier, eV": {"r²SCAN": 2.77, "PBEsol": 2.66, "RPBE": 2.49, "optB86b-vdW": 2.73}, "vacancy's formation energy, eV": {"against pure C": {"r²SCAN": 0.8, "PBEsol": 0.67, "RPBE": 0.5, "optB86b-vdW": 0.86}, "Ti-rich (where C vacancies cost nothing)": {"r²SCAN": 0.0, "PBEsol": 0.0, "RPBE": 0.0, "optB86b-vdW": 0.0}, "C-rich": {"r²SCAN": 0.8, "PBEsol": 0.67, "RPBE": 0.5, "optB86b-vdW": 0.86}}, "activation energy with equilibrium vacancies, eV": {"Ti-rich (where C vacancies cost nothing)": {"r²SCAN": 2.77, "PBEsol": 2.66, "RPBE": 2.49, "optB86b-vdW": 2.73}, "C-rich": {"r²SCAN": 3.46, "PBEsol": 3.16, "RPBE": 2.85, "optB86b-vdW": 3.45}}, "binding energy of the lowest pair, eV": {"r²SCAN": 0.11, "PBEsol": 0.16, "RPBE": 0.14, "optB86b-vdW": 0.15}, "activation energy at a fixed concentration of vacancies, eV": {"r²SCAN": 2.66, "PBEsol": 2.49, "RPBE": 2.35, "optB86b-vdW": 2.58}, "r²SCAN binding energy of a pair 5.3 Å apart, eV": 0.1, "the path's highest hop that moves the guest": {"in which": "the guest moves 2.52 Å", "its top over the lowest pair, eV": {"r²SCAN": 0.84, "PBEsol": 0.82, "RPBE": 0.77, "optB86b-vdW": 0.91}}, "directions": "That barrier is for travel in all three dimensions.", "agreement": "r²SCAN, PBEsol, RPBE and optB86b-vdW put the migration barrier from 2.49 to 2.77 eV, a spread of 10% of r²SCAN's value."}, "rates": {"about": "Each is log₁₀ of a rate in s⁻¹, as ν exp(−E/kT) with that functional's energy. ν is 17 THz, the frequency in a sine-shaped well of the limiting hop's r²SCAN height, length and mass. That leaves out the entropy and the number of equivalent hops, which can add two or more decades, and an error of 0.1 eV is 0.75 decades at 400 °C.", "one pair's passages over the highest saddle": {"100 °C": {"r²SCAN": -24.2, "PBEsol": -22.7, "RPBE": -20.4, "optB86b-vdW": -23.6}, "400 °C": {"r²SCAN": -7.5, "PBEsol": -6.7, "RPBE": -5.4, "optB86b-vdW": -7.2}, "800 °C": {"r²SCAN": 0.2, "PBEsol": 0.7, "RPBE": 1.5, "optB86b-vdW": 0.4}}}, "the lowest form, in r²SCAN": {"form": "The guest is on a site of C, 0.27 Å from its centre. Empty site: C (2.8 Å from the guest).", "guest's nearest atoms' distances, Å": {"Ti": [2.3, 2.3, 2.38, 2.43, 2.53, 2.53], "C": [2.9, 2.9, 2.96, 2.96]}, "guest's Bader charge, e": -1.01, "guest's Bader volume, Å³": 17.9, "guest's moment, μB": 0.0, "relaxation volume, Å³": 15.3, "atoms around the guest (x y z from it, Å)": "Ti -0.05 -0.34 2.27; Ti -0.05 2.27 -0.34; Ti 2.36 -0.21 -0.21; Ti -2.41 -0.21 -0.21; Ti -0.04 -2.52 -0.20; Ti -0.04 -0.20 -2.52; C 2.11 -0.19 1.98; C 2.11 1.98 -0.19; C -2.19 -0.19 1.99; C -2.19 1.99 -0.19; C -0.04 -2.36 2.01; C -0.04 2.01 -2.36; C 2.13 -2.36 -0.19; C 2.13 -0.19 -2.36; C -2.21 -0.19 -2.35; C -2.21 -2.35 -0.19; C -0.04 -2.36 -2.36"}, "the highest saddle, in r²SCAN": {"on a hop in which": "an atom of C moves 1.97 Å", "that atom's nearest atoms' distances, Å": {"C": [1.98], "Ti": [1.99, 2.02, 2.13], "Pd": [2.15]}, "guest's nearest atoms' distances, Å": {"C": [2.15], "Ti": [2.35, 2.36, 2.41, 2.42, 2.46, 2.47]}, "guest's Bader charge, e": -0.78, "guest's Bader volume, Å³": 16.3, "guest's moment, μB": 0.0, "relaxation volume, Å³": 19.7, "atoms around the guest (x y z from it, Å)": "C -1.55 0.61 1.37; Ti 0.22 -0.09 2.34; Ti 0.12 2.35 -0.18; Ti -2.38 -0.14 -0.32; Ti 0.11 -2.41 -0.10; Ti 2.45 -0.02 -0.10; Ti 0.10 -0.03 -2.46; C -2.02 2.00 0.04; C 0.09 -2.17 2.09; C -2.08 -2.21 -0.10; C 2.26 -0.01 2.09; C 0.10 2.15 -2.24; C 2.26 2.14 -0.07; C -2.09 -0.04 -2.33; C 2.27 -2.20 -0.09; C 0.10 -2.20 -2.27; C 2.28 -0.03 -2.27"}, "path": {"about": "Energies here are r²SCAN's with the quicker settings, over form A, which is the lowest with the final ones. These hops can be repeated without end, and each round advances the guest by 1.53 Å along [1 0 -1] on average.", "forms": {"A": {"energy, eV": 0.0, "form": "The guest is on a site of C, 0.27 Å from its centre. Empty site: C (2.8 Å from the guest)."}, "B": {"energy, eV": 1.88, "form": "The guest is on a site of C, 0.17 Å from its centre. Empty or shared sites: C (3.2 Å from the guest), C (3.2 Å from the guest). An atom of C (2.1 Å from the guest) lies off the sites, 1.48 Å from an atom of C."}}, "hops": [{"from": "A", "to": "B", "in which": "an atom of C moves 1.97 Å", "top, eV": 2.72}, {"from": "B", "to": "A", "in which": "an atom of C moves 1.97 Å", "top, eV": 2.72}, {"from": "A", "to": "A", "in which": "the guest moves 2.52 Å", "top, eV": 0.78}]}, "run_times": ["r²SCAN relaxation of the perfect supercell, in our DFT code (128 atoms): 61 s on 16 vCPUs (AMD EPYC).", "r²SCAN single points at the full cutoff, on the fine mesh with a search for lower electronic states, and on the coarse mesh, in our DFT code, 2 runs (127 to 128 atoms): 346 to 355 s each on 32 vCPUs (AMD EPYC).", "single points in PBEsol, RPBE, optB86b-vdW, in our DFT code, 2 runs (127 to 128 atoms): 92 to 114 s each on 8 vCPUs (AMD EPYC).", "relaxations of a reference crystal or molecule in each functional, in our DFT code, 8 runs (1 to 8 atoms): 4 to 12 s each on 8 vCPUs (AMD EPYC, Intel Xeon).", "a search for forms and paths with the learned potential PET-OMat-S 1.0, which only proposes structures (127 atoms): 1,055 s on 8 vCPUs (AMD EPYC).", "a stretch of the search for the lowest path, which is many r²SCAN relaxations and elastic bands, in our DFT code (127 atoms): 114 s on one H100.", "r²SCAN single points at the full cutoff, on the fine mesh with a search for lower electronic states, and on the coarse mesh, in our DFT code, 5 runs (127 to 128 atoms): 29 to 48 s each on one H100.", "single points in PBEsol, RPBE, optB86b-vdW, in our DFT code, 2 runs (127 to 128 atoms): 9 to 22 s each on one H100.", "a search for single sites' forms with the learned potential PET-OMat-S 1.0, which only proposes structures, 2 runs (127 to 128 atoms): 64 to 354 s each on 4 vCPUs (AMD EPYC).", "r²SCAN relaxations of one site, in our DFT code, 2 runs (127 to 128 atoms): 51 to 298 s each on 8 vCPUs (AMD EPYC, Intel Xeon)."]}